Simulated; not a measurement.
{"formula": "BaCeAuSe2S", "space_group": "Cmcm", "property": "electric field gradients and quadrupole couplings", "method": {"name": "r²SCAN+rVV10", "program": "dft", "known_error": "These runs use the DFT code's usual PAW data, as the ground state did."}, "notes": ["The gradients are for atoms at rest. Vzz is the tensor's principal value of largest size. A coupling is the size of eQVzz/h, for the isotope's tabulated quadrupole moment Q (Stone, IAEA, INDC(NDS)-0833, 2021).", "Spin–orbit coupling is left out, which can move the gradients at and beside Ce and Au. In our tests it moved some heavy elements' by next to nothing, and Bi's in Bi₂Se₃ by over half.", "The gradients are those of the magnetic state, whose order, uneven filling of the orbitals or slight distortion can give a site a gradient or an asymmetry that the structure's symmetry forbids. Where it makes a site's atoms differ, the largest is given. An NQR line leaves out the hyperfine field of that order, which would split it.", "The remaining notes are on the crystal's structure and ground state.", "r²SCAN leaves the 4f electron of trivalent Ce at the Fermi level, which can make an insulator a metal. A partly filled 4f shell has several states in r²SCAN, and a calculation can end in one that is up to 0.1 eV per atom above the lowest.", "Beside the open 4f shell of trivalent Ce, Eu or Yb, the gap in r²SCAN+rVV10 usually opens at the 4f levels, and was 4 to 8 times too narrow in our tests on five oxides.", "r²SCAN+rVV10 can choose the wrong magnetic order, or give one to a crystal that really has none."], "caution": "Some of these results are doubtful; see the notes after them.", "structure": {"cell": {"a": 4.281, "b": 13.966, "c": 10.698}, "sites": [["Ba", "4c", 0, 0.2599, 0.25], ["Ce", "4a", 0, 0, 0], ["Au", "4c", 0, 0.5302, 0.25], ["Se", "8f", 0, 0.3555, 0.5572], ["S", "4c", 0, 0.9258, 0.25]], "relaxed_in": "r²SCAN+rVV10", "starting_structure": "a calculated one from the Open Quantum Materials Database"}, "values": {"sites": {"Ba": {"Vzz_1e21_V_per_m2": -1.26, "asymmetry": 0.58, "isotope": "137Ba", "quadrupole_coupling_size_MHz": 7.21, "highest_NQR_line_MHz": 3.8}, "Ce": {"Vzz_1e21_V_per_m2": null}, "Au": {"Vzz_1e21_V_per_m2": -7.27, "asymmetry": 0.48, "Vzz_axis": "along c", "isotope": "197Au", "quadrupole_coupling_size_MHz": 96.2, "highest_NQR_line_MHz": 49.9}, "Se": {"Vzz_1e21_V_per_m2": 19.7, "asymmetry": 0.03}, "S": {"Vzz_1e21_V_per_m2": -7.53, "asymmetry": 1.0, "isotope": "33S", "quadrupole_coupling_size_MHz": 12.6, "highest_NQR_line_MHz": 7.29}}}, "ground_state": {"method": "r²SCAN+rVV10", "program": "dft", "energy_above_hull_meV_per_atom": 7, "magnetic_order": "antiferromagnetic", "kind_of_order_is_decided_in_this_method": false}, "notes_on_the_results": {"notes": ["In 10²¹ V/m², Vzz comes out as +3.11 (asymmetry 0.99) at Ce. That isn't given as a value, since the f shell may be partly filled, and this calculation can't be relied on for which of its orbitals are filled.", "By Löwdin's projections in the DFT code, Au's d orbitals hold 9.71 electrons, and dxy + dx²−y² − (dxz + dyz)/2 − dz² is +0.02, with z along the axis of Vzz. These counts move charge from anions to cations, so they compare only between sites with like neighbours, and to about 0.03 electron. A positive imbalance makes Vzz more positive, but uneven p orbitals, which aren't counted, often outweigh it.", "The gradient at Au is less sure than the known error says. Those of linear gold(I) were 11 to 38% too small, and those of square-planar gold(III) up to 1.9 mm/s off, most of all where the measured one is near zero.", "Where the asymmetry is near 1, Vzz's sign and axis say little.", "The remaining notes are on the crystal's structure and ground state.", "The magnetic order is undecided, since the states that were compared may fill their orbitals differently."]}, "run_times": {"this_property": ["r²SCAN+rVV10 single point with electric field gradients (24 atoms, 60 k-points, spin-polarised): 3.0 min on 16 vCPUs (Intel Xeon).", "r²SCAN+rVV10 single point (24 atoms, 60 k-points, spin-polarised): 2.5 min on 16 vCPUs (Intel Xeon).", "Together these used 88 vCPU-minutes."]}}